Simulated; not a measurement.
{"formula": "Ca(OH)Cl", "space_group": "P6_3mc", "property": "point defect", "of": {"defect": "Cl vacancy"}, "method": {"name": "DD-RSH-CAM supercell at one k-point, with the atoms held where r²SCAN left them after a search in PBEsol, and corrected for its size", "program": "VASP 6.6.1, with our DFT code for the band gap and the permittivities, and pydefect 0.10.1 for the correction", "known_error": "Seven anion vacancies' levels were 0.2 eV from measured ones on average."}, "notes": ["Charges from +1 to −1 were calculated, in a supercell of 56 atoms whose images lie 10.2 Å apart. There, at one mean-value k-point, away from Γ, VASP relaxed six defect structures with PBEsol, and then, with r²SCAN, the best at each charge that the defect held. A relaxation stops, often at its first step in the second functional, once it is predicted to gain under 4 meV more in the first or 8 meV in the second, and that gain is counted. One that runs out of steps may have up to 50 meV left. The size correction (after Kumagai and Oba) uses a static permittivity of 6.2 to 7.0 by axis.", "In our tests on nine oxides of Zn, Cd or main-group metals, DD-RSH-CAM's gap was always wider than the measured one, by 0.7 eV on average. So this gap may be too wide, and levels may lie nearer one edge or both than is given.", "The remaining notes are on the crystal's structure and ground state.", "The gap in r²SCAN is typically 20 to 30% too narrow, by our tests."], "caution": "Some of these results are doubtful; see the notes after them.", "values": {"host_band_gap_eV": 8.94, "stable_charges": [1, 0, -1], "further_charges_may_be_stable": true, "transition_levels": [{"charges": "+1/0", "above_valence_band_eV": 6.69, "below_conduction_band_eV": 2.25}, {"charges": "0/-1", "above_valence_band_eV": 7.66, "below_conduction_band_eV": 1.27}]}, "structure": {"cell": {"a": 3.866, "c": 9.81}, "sites": [["Ca", "2b", "1/3", "2/3", 0], ["O", "2a", 0, 0, 0.0667], ["H", "2a", 0, 0, 0.1652], ["Cl", "2b", "1/3", "2/3", 0.3164]], "relaxed_in": "r²SCAN", "starting_structure": "a calculated one from the Materials Project"}, "ground_state": {"method": "r²SCAN", "program": "our DFT code", "energy_above_hull_meV_per_atom": 0, "magnetic_order": "none"}, "notes_on_the_results": {"notes": ["VASP then ran DD-RSH-CAM on three of the defect's structures and on the perfect cell, with the atoms held. Those are the states that were stable in r²SCAN or might become so, and the hybrid hasn't tested any other charge. The valence-band top is the perfect cell's highest level, moved by r²SCAN's step from its k-point to the true top, and the gap of 8.9 eV is DD-RSH-CAM's by our DFT code. DD-RSH-CAM's share of exact exchange falls from 100% at short range to 36% at long range, which is the inverse of the crystal's electronic permittivity, and is half way between at 0.4 Å.", "As the Fermi level rises through the gap, the defect's charge goes from +1 to 0, then −1. (+1/0) lies 6.69 eV above the valence-band top and 2.25 eV below the conduction-band bottom. (0/−1) lies 7.66 eV above the valence-band top and 1.27 eV below the conduction-band bottom.", "Counting from the valence-band top, the study from r²SCAN's energies, in HSE06's gap of 6.9 eV, has (+1/0) at 5.16 eV; (0/−1) at 6.17 eV. That puts (+1/0) 1.73 eV and (0/−1) 0.73 eV below HSE06's conduction-band bottom.", "At a charge of +1, its 3 nearest H (at first 2.68 Å away) move about 0.05 Å outwards, and its 4 nearest Ca (at first 2.87 to 3.10 Å away) move about 0.2 Å outwards. At a charge of 0, with one unpaired electron and 62% of the atoms' spin on three Ca and three O, its 3 nearest H (at first 2.68 Å away) move about 0.05 Å inwards, and its 4 nearest Ca (at first 2.87 to 3.10 Å away) move by under 0.05 Å on average. At a charge of −1, its 3 nearest H (at first 2.68 Å away) move about 0.15 Å inwards, and its 4 nearest Ca (at first 2.87 to 3.10 Å away) move about 0.2 Å inwards.", "The study in r²SCAN has these doubts, which the hybrid hasn't tested. With the Fermi level at the conduction-band bottom, O on Cl's site and a distant vacancy of O together cost 1.9 eV less, so there this vacancy may turn into such a pair."]}, "run_times": {"this_property": ["Our DFT code, r²SCAN DFPT permittivity and Born charges with their ground state (8 atoms, 108 k-points, further k-points of its own for the field's response): 13 s on 4 vCPUs (AMD EPYC).", "Our DFT code, RPA@r²SCAN dielectric matrix at one q-point with its ground state (8 atoms, 4 k-points, 1,139 empty bands, 150 eV screening cutoff): 5 s on 16 vCPUs (AMD EPYC).", "Our DFT code, DD-RSH-CAM single point (8 atoms, 50 k-points): 16 s on 16 vCPUs (Intel Xeon).", "Our DFT code, DD-RSH-CAM's screened stand-in single point with band energies (8 atoms, 50 k-points, bands at 1 k-point): 9 s on 16 vCPUs (AMD EPYC).", "Our DFT code, r²SCAN single point (8 atoms, 108 k-points): 7 s on 4 vCPUs (Intel Xeon).", "Our DFT code, HSE06 single point with band energies (8 atoms, 50 k-points, bands at 1 k-point): 7 s on 16 vCPUs (AMD EPYC).", "Our DFT code, r²SCAN single point with band energies (8 atoms, 192 k-points, bands at 4 k-points): 8 s on 4 vCPUs (Intel Xeon).", "Our DFT code, r²SCAN DFPT Γ-point phonons, permittivity and Born charges with their ground state (8 atoms, 108 k-points, further k-points of its own for the field's response): 23 s on 4 vCPUs (AMD EPYC).", "pydefect, finite-size charge corrections, 7 runs: 2 to 3 s each on 4 vCPUs, summing to 17 s.", "Its runs, timed or not, include those on the perfect crystal, and the semilocal search for the defect's structures."]}}